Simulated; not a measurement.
{"material": "amorphous SiO₂/largely crystalline HfO₂ with an oxide layer of 50% Tb and 50% Ti", "family": "dipole layers between amorphous silica and largely crystalline hafnia", "design": {"dopant": "Tb", "codopant": "Ti", "share": 50}, "added_cations_1e14_per_cm2": {"Tb": 3.63, "Ti": 3.63}, "method": "Learned potentials made this structure. NEP89 quenched the two films, and PET-MAD relaxed them, and then, with every mass set to 25 u, melted the middle of the stack at 5000 K, held it at 3200 K for 4.5 ps, cooled it to 1400 K in 9 ps and then to 100 K, and relaxed it. r²SCAN in our DFT code at 500 eV (PAW, Γ point, dipole correction) then relaxed it for up to 12 steps, towards 0.12 eV/Å. Atoms tagged 0 stayed where the potentials put them, and those tagged 2 moved as one body. The undoped stacks' and crystalline oxides' values were calculated beforehand in our DFT code, with the same PAW files. A threshold shift is the vacuum step of a blank, which is the same stack with a layer of HfO₂, less this stack's. The learned potential is poor for open 4f shells, so it melted Y in place of Tb, and only the DFT relaxation tells the two apart. There Tb is trivalent, with its 4f electrons held in the core, so their levels are left out of the gap.", "check_against_measurements": "This method missed its check: for six elements, differences between mean shifts were 0.32 V off, where 0.25 was allowed and predicting no change gives 0.44. That supports a large change's direction, and not its size. The other quantities are unchecked. No measured shift was compared for Tb. Measured with Ti alone, in other stacks: about +0.25 V for 1 nm of its oxide (Maeng et al., Applied Physics Letters 96, 082905, 2010).", "limits": "There is no silicon channel, gate metal or fixed charge, and the layer was put at the interface by hand. The potentials have no explicit long-range electrostatics. PET-MAD's energies favour large dipoles more than r²SCAN's do, so it probably exaggerates differences between layers. The slab's free faces can set its gap. The melt's height is fixed by an assumed volume for each oxide, which the added thickness mostly repeats.", "note": "This is one small glass. Its step scatters from glass to glass by 0.6 to 1.2 V, depending on the layer, so only the mean of many is a prediction. A state's shares are as our DFT code divides it among the atoms, and another division would give other shares.", "caution": "Some of these results are doubtful; see the notes after them.", "zero_of_the_shifts": "The blank only adds HfO₂ to HfO₂, which should shift nothing, yet its vacuum step lies 0.26 ± 0.05 V from that of the stack with no layer, for an unknown cause. So the zero of these shifts is unsure by about that much, and those from the blank were mostly more negative than the measured ones. This layer's mean shift is negative from the blank and positive from the stack with no layer, so the calculation doesn't show which way it moves a threshold.", "threshold_shift_of_all_cells_V": {"mean": -0.234, "standard_error": 0.068, "cells": 128, "mean_from_the_stack_with_no_layer": 0.031}, "r2SCAN": {"vacuum_step_hafnia_less_silica_eV": -1.461, "slab_gap_eV": 3.953, "highest_filled_state_shares": {"O": 0.94, "Si": 0.0, "Hf": 0.01, "Tb": 0.01, "Ti": 0.03}, "lowest_empty_state_shares": {"O": 0.25, "Si": 0.01, "Hf": 0.01, "Tb": 0.02, "Ti": 0.7}, "threshold_shift_V": -0.131, "largest_force_left_eV_per_angstrom": 0.134, "dopants": {"Tb": {"effective_coordination_number": 5.63, "oxygen_bond_angstrom": 2.274, "share_of_its_oxygens_on_Si": 0.16, "share_of_its_oxygens_on_Hf": 0.58}, "Ti": {"effective_coordination_number": 4.01, "oxygen_bond_angstrom": 1.841, "share_of_its_oxygens_on_Si": 0.31, "share_of_its_oxygens_on_Hf": 0.38}}, "Si_O_Si_bridges": 44, "oxygens_on_one_Si": 8, "O_O_bonds": 0}, "structure_from_the_learned_potentials": {"cell_angstrom": [10.5, 10.5, 29.0], "elements": "O O O Si O Si O Si O O O Si Si O Si O Si O O Si O O O Si Si O O O Si Si O Si O Si O Si O Si O Si O O Si O Si O O O O Si O O O O O O O O O O Si O Si O Si O O O O O Si O O O O O Hf O Hf Hf Hf Hf O O O O Hf O O Hf O O Hf O O Hf O O Hf O O O Hf O O O O Hf O Hf Hf O O O Hf O Hf O Hf O Hf O O Hf O O O O O O O O O O Hf Hf O Hf O Hf O O Hf O O O Tb Ti O O Ti O O O O O Ti O O O Ti Tb Tb O O Tb", "tags": "0001011001011100000101101101110001101010100110110100101011000011010100011111211122112121222222122211211121212212221112121112222121121121221221121111111111111111111111", "positions_angstrom": [[5.747, 2.725, 7.627], [1.735, 3.892, 5.658], [0.318, 4.396, 7.805], [6.618, 2.669, 9.006], [6.294, 5.914, 7.487], [2.708, 1.574, 12.566], [1.525, 4.254, 10.374], [0.259, 4.372, 6.177], [9.318, 0.576, 5.396], [8.009, 4.986, 12.365], [5.131, 6.697, 5.391], [9.51, 8.722, 10.941], [0.564, 5.04, 9.311], [1.448, 0.912, 11.751], [8.843, 1.992, 6.057], [10.344, 5.91, 5.774], [7.461, 5.685, 8.589], [9.013, 8.357, 6.036], [1.593, 8.544, 7.76], [6.935, 10.229, 9.932], [6.5, 4.325, 5.436], [5.816, 9.147, 9.449], [3.501, 6.447, 15.782], [5.953, 2.95, 6.038], [1.618, 7.99, 9.261], [2.376, 4.274, 15.208], [3.918, 0.04, 8.623], [9.689, 5.246, 10.164], [8.556, 5.901, 11.14], [4.29, 8.982, 8.935], [9.634, 3.344, 5.567], [9.035, 6.769, 6.238], [1.346, 0.962, 8.429], [1.731, 4.427, 12.004], [2.655, 3.179, 12.424], [6.416, 5.857, 5.858], [0.374, 8.595, 10.094], [2.049, 9.017, 6.278], [4.019, 1.13, 11.715], [10.226, 0.905, 8.46], [7.364, 6.33, 10.076], [4.352, 7.884, 7.73], [3.193, 3.701, 6.386], [1.374, 6.419, 9.112], [5.547, 1.618, 11.638], [0.735, 9.336, 5.42], [3.074, 8.407, 9.89], [5.792, 2.705, 10.423], [9.304, 1.963, 7.626], [6.809, 1.544, 14.351], [8.743, 6.346, 7.811], [9.842, 10.011, 7.733], [5.082, 8.869, 15.51], [4.4, 3.028, 5.473], [8.271, 9.321, 10.115], [3.531, 5.275, 6.867], [7.171, 1.084, 9.014], [2.367, 5.763, 12.693], [7.236, 1.981, 5.722], [2.794, 10.474, 6.385], [9.833, 9.723, 6.133], [7.792, 6.409, 5.283], [10.361, 0.855, 11.579], [9.545, 1.89, 12.465], [3.943, 6.858, 6.493], [9.884, 0.997, 10.04], [7.516, 4.09, 8.906], [9.162, 7.338, 11.704], [2.828, 7.73, 5.68], [3.059, 2.506, 7.508], [2.815, 0.906, 7.738], [6.463, 0.31, 11.356], [9.116, 8.194, 20.071], [7.331, 9.71, 17.046], [9.346, 2.959, 20.019], [5.634, 3.024, 20.094], [0.435, 5.676, 23.287], [2.658, 1.101, 14.087], [6.646, 1.089, 17.521], [0.534, 7.884, 19.474], [2.186, 8.34, 22.182], [7.434, 5.677, 23.287], [7.279, 0.002, 14.106], [0.303, 10.486, 15.859], [7.436, 6.929, 21.703], [7.837, 6.99, 17.491], [9.184, 8.34, 22.185], [5.144, 0.633, 18.784], [7.433, 4.205, 21.899], [5.682, 3.089, 22.189], [0.434, 9.455, 21.899], [9.183, 4.529, 23.714], [7.436, 0.424, 23.293], [7.432, 1.678, 21.711], [5.831, 4.652, 14.911], [0.434, 0.423, 23.293], [5.689, 9.777, 23.714], [2.184, 4.526, 23.716], [0.25, 4.49, 19.266], [1.926, 3.202, 20.063], [7.437, 9.458, 21.896], [2.361, 8.525, 20.06], [7.383, 3.936, 19.599], [2.943, 9.907, 17.09], [5.679, 1.721, 23.665], [2.528, 0.815, 19.43], [2.183, 6.969, 23.654], [9.52, 9.794, 17.176], [5.684, 6.972, 23.656], [3.933, 5.676, 23.285], [3.788, 2.588, 19.246], [3.931, 4.203, 21.896], [9.182, 9.775, 23.717], [9.186, 1.719, 23.665], [9.454, 6.533, 16.333], [1.415, 6.071, 19.362], [7.491, 7.123, 19.441], [2.182, 1.716, 23.667], [7.003, 8.88, 15.185], [5.682, 4.531, 23.711], [3.7, 9.694, 18.888], [6.141, 5.588, 19.504], [8.828, 5.44, 19.68], [2.182, 3.086, 22.192], [0.434, 6.928, 21.701], [3.935, 6.929, 21.701], [2.187, 9.774, 23.712], [5.952, 1.509, 15.745], [9.187, 6.97, 23.659], [7.105, 7.107, 14.246], [10.122, 4.959, 17.432], [0.434, 1.676, 21.71], [3.936, 7.729, 18.059], [0.112, 10.076, 18.928], [9.182, 3.088, 22.19], [4.205, 6.448, 19.543], [3.931, 1.677, 21.709], [5.687, 8.34, 22.182], [3.612, 2.462, 17.288], [3.936, 0.424, 23.292], [3.939, 9.456, 21.898], [8.722, 1.132, 17.618], [0.598, 1.39, 19.571], [0.434, 4.203, 21.899], [0.141, 2.719, 14.973], [2.4, 8.438, 14.622], [9.211, 3.072, 16.634], [7.217, 5.338, 14.121], [9.083, 8.515, 15.492], [8.753, 4.947, 15.136], [2.146, 5.931, 14.567], [0.566, 2.579, 17.966], [7.166, 3.151, 17.804], [3.876, 4.687, 18.653], [9.949, 9.803, 12.133], [0.017, 7.879, 17.564], [9.63, 3.29, 13.648], [0.258, 4.346, 12.7], [0.473, 6.684, 14.914], [5.656, 8.089, 19.991], [3.5, 8.345, 16.055], [4.224, 4.427, 16.372], [0.401, 8.947, 14.269], [5.988, 2.165, 13.092], [8.036, 2.572, 14.62], [1.954, 1.605, 16.009]]}, "structure_after_r2SCAN": {"cell_angstrom": [10.5, 10.5, 29.0], "elements": "O O O Si O Si O Si O O O Si Si O Si O Si O O Si O O O Si Si O O O Si Si O Si O Si O Si O Si O Si O O Si O Si O O O O Si O O O O O O O O O O Si O Si O Si O O O O O Si O O O O O Hf O Hf Hf Hf Hf O O O O Hf O O Hf O O Hf O O Hf O O Hf O O O Hf O O O O Hf O Hf Hf O O O Hf O Hf O Hf O Hf O O Hf O O O O O O O O O O Hf Hf O Hf O Hf O O Hf O O O Tb Ti O O Ti O O O O O Ti O O O Ti Tb Tb O O Tb", "tags": "0001011001011100000101101101110001101010100110110100101011000011010100011111211122112121222222122211211121212212221112121112222121121121221221121111111111111111111111", "positions_angstrom": [[5.747, 2.725, 7.627], [1.735, 3.892, 5.658], [0.318, 4.396, 7.805], [6.604, 2.686, 9.012], [6.294, 5.914, 7.487], [2.602, 1.694, 12.438], [1.597, 4.313, 10.33], [0.259, 4.372, 6.177], [9.318, 0.576, 5.396], [8.097, 5.111, 12.301], [5.131, 6.697, 5.391], [9.553, 8.846, 10.943], [0.595, 5.069, 9.284], [1.46, 1.11, 11.426], [8.843, 1.992, 6.057], [10.344, 5.91, 5.774], [7.461, 5.685, 8.589], [9.013, 8.357, 6.036], [1.593, 8.544, 7.76], [6.912, 10.27, 9.967], [6.5, 4.325, 5.436], [5.814, 9.165, 9.479], [3.564, 6.904, 15.582], [5.953, 2.95, 6.038], [1.624, 8.036, 9.272], [2.441, 4.718, 15.074], [3.918, 0.04, 8.623], [9.704, 5.262, 10.1], [8.632, 6.004, 11.059], [4.3, 8.984, 8.937], [9.634, 3.344, 5.567], [9.035, 6.769, 6.238], [1.346, 0.962, 8.429], [1.794, 4.61, 11.95], [2.61, 3.308, 12.471], [6.416, 5.857, 5.858], [0.409, 8.722, 10.082], [2.049, 9.017, 6.278], [4.011, 1.236, 11.795], [10.226, 0.905, 8.46], [7.383, 6.376, 10.051], [4.352, 7.884, 7.73], [3.193, 3.701, 6.386], [1.35, 6.476, 9.114], [5.546, 1.701, 11.666], [0.735, 9.336, 5.42], [3.088, 8.416, 9.895], [5.763, 2.75, 10.415], [9.304, 1.963, 7.626], [6.902, 1.854, 14.355], [8.743, 6.346, 7.811], [9.842, 10.011, 7.733], [5.242, 9.145, 15.14], [4.4, 3.028, 5.473], [8.271, 9.402, 10.151], [3.531, 5.275, 6.867], [7.142, 1.105, 9.027], [2.497, 5.955, 12.546], [7.236, 1.981, 5.722], [2.794, 10.474, 6.385], [9.833, 9.723, 6.133], [7.792, 6.409, 5.283], [10.362, 1.029, 11.476], [9.667, 2.092, 12.422], [3.943, 6.858, 6.493], [9.785, 1.101, 9.986], [7.516, 4.09, 8.906], [9.225, 7.425, 11.624], [2.828, 7.73, 5.68], [3.059, 2.506, 7.508], [2.815, 0.906, 7.738], [6.432, 0.37, 11.386], [9.053, 9.061, 19.694], [7.38, 10.25, 17.176], [9.323, 3.883, 19.693], [5.673, 3.852, 19.781], [0.409, 6.53, 22.938], [2.226, 1.116, 13.892], [6.772, 1.713, 17.554], [0.525, 8.506, 19.245], [2.16, 9.194, 21.833], [7.408, 6.531, 22.938], [7.428, 0.339, 14.247], [0.439, 11.144, 15.927], [7.409, 7.783, 21.354], [7.726, 7.715, 17.028], [9.158, 9.194, 21.836], [5.187, 1.354, 18.72], [7.406, 5.059, 21.55], [5.655, 3.943, 21.84], [0.407, 10.309, 21.55], [9.156, 5.383, 23.365], [7.409, 1.278, 22.944], [7.406, 2.532, 21.362], [5.964, 5.126, 14.712], [0.408, 1.277, 22.944], [5.663, 10.631, 23.366], [2.158, 5.38, 23.368], [0.346, 5.17, 18.967], [1.94, 3.88, 19.753], [7.411, 10.312, 21.547], [2.381, 9.19, 19.73], [7.388, 4.861, 19.262], [3.244, 10.495, 16.79], [5.653, 2.575, 23.316], [2.591, 1.439, 19.166], [2.156, 7.823, 23.306], [9.604, 10.366, 17.119], [5.658, 7.826, 23.308], [3.907, 6.53, 22.936], [3.857, 3.199, 19.036], [3.904, 5.057, 21.548], [9.156, 10.629, 23.368], [9.16, 2.573, 23.316], [9.494, 7.106, 15.938], [1.597, 6.716, 19.182], [7.401, 8.038, 19.011], [2.155, 2.57, 23.319], [7.17, 9.196, 15.369], [5.655, 5.385, 23.362], [3.845, 10.284, 18.671], [6.079, 6.473, 19.18], [8.792, 6.381, 19.271], [2.156, 3.94, 21.843], [0.408, 7.782, 21.353], [3.908, 7.783, 21.353], [2.16, 10.628, 23.363], [6.067, 1.946, 15.758], [9.16, 7.824, 23.31], [7.668, 7.474, 14.361], [10.194, 5.587, 17.166], [0.408, 2.53, 21.361], [3.936, 8.281, 17.762], [0.333, 10.626, 18.732], [9.156, 3.942, 21.842], [4.004, 7.052, 19.261], [3.905, 2.531, 21.361], [5.661, 9.194, 21.834], [3.713, 3.03, 17.085], [3.91, 1.278, 22.944], [3.912, 10.31, 21.55], [8.852, 1.709, 17.675], [0.687, 2.002, 19.29], [0.408, 5.057, 21.551], [0.206, 3.162, 14.811], [2.532, 8.824, 14.412], [9.297, 3.604, 16.495], [7.412, 5.725, 13.999], [9.302, 9.201, 15.372], [8.917, 5.288, 14.962], [2.221, 6.383, 14.383], [0.689, 3.183, 17.699], [7.244, 3.81, 17.584], [3.871, 5.285, 18.4], [9.992, 9.991, 12.081], [-0.006, 8.362, 17.378], [9.657, 3.607, 13.488], [0.288, 4.68, 12.552], [0.555, 7.195, 14.674], [5.557, 9.042, 19.627], [3.646, 8.843, 15.815], [4.358, 4.958, 16.187], [0.659, 9.757, 14.216], [6.013, 2.325, 13.076], [8.095, 2.944, 14.51], [2.033, 2.238, 15.832]]}, "notes_on_the_results": {"known_limit": "Where our DFT code holds a lanthanide's 4f shell in the core, it uses pslibrary's PAW files with an added f projector. That projector was set by agreement with VASP, so a repeat in VASP isn't wholly independent. "}, "run_times": ["melt and quench of 2 cells with the learned potential PET-MAD, 64 runs (166 atoms): 2,041 to 7,983 s each on 4 vCPUs (AMD EPYC, Intel Xeon).", "r²SCAN relaxation in our DFT code, 128 runs (166 atoms): 125 to 1,268 s each on 16 vCPUs (AMD EPYC, Intel Xeon).", "HSE06 single point in our DFT code, 4 runs (166 atoms): 578 to 921 s each on 16 vCPUs (AMD EPYC, Intel Xeon)."]}